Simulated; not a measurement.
{"formula": "YZnSi", "space_group": "P6_3/mmc", "property": "optical response and colour of a metal", "method": {"name": "r²SCAN", "program": "dft", "known_error": "In our tests on 21 metals, its reflectance near 633 nm missed the measured one by 4 percentage points in the median, but by 19 to 28 in copper, TiN and AuAl₂, and in an earlier test by 38 in VN."}, "notes": ["The spectrum is that of independent particles, without local fields or spin–orbit coupling. The free electrons' damping isn't calculated, but taken as 0.1 eV. The transitions between bands are smeared by 0.1 eV, and their lifetimes, which would smooth peaks and dips, are left out.", "A reflectance is a flat surface's at normal incidence, and the colour is that of its mirror reflection in daylight. They and ε are means over polarisations. The film is free-standing and has that mean ε, and the sunlight is AM1.5G. The sphere is far smaller than the wavelength, and a value for a range is a mean over photon energy. The dip is the lowest clear local minimum from 390 to 750 nm, and its place is only rough.", "The lowest plasmon is taken as the first energy at which ε₁ rises through zero with an ε₂ under 2, or under 5 if that zero is sharp. The strongest peak of energy loss can lie far higher. Over 8 eV ε₁ often grazes zero, so the plasmon can be many eV wide, and another zero could have counted. Its energy hasn't been tested against measurement."], "values": {"unscreened_plasma_energy_of_free_electrons_eV": 3.71, "least_unscreened_plasma_energy_over_polarisations_eV": 2.59, "polarisation_of_plasmon_and_onset": "across c", "lowest_plasmon_eV": 14.9, "interband_onset_eV": null, "reflectance_percent": {"450 nm": 41, "550 nm": 48, "633 nm": 50, "650 nm": 50}, "permittivity_at_633_nm": {"ε1": 5.9, "ε2": 20}, "dip_in_reflectance": {"wavelength_nm": 410, "reflectance_percent": 40}, "interband_ε2": {"0.5 eV": 37, "0.75 eV": 20, "1 eV": 11, "1.25 eV": 9.1, "1.5 eV": 14, "2 eV": 19, "3 eV": 12, "5 eV": 10}, "colour_CIELAB": {"L*": 75, "a*": 1, "b*": 7, "C*": 7}, "sunlight_absorbed_by_an_opaque_piece_percent": 52, "daylight_through_a_10_nm_film_percent": 27, "width_of_hyperbolic_range_eV": 0.0, "absorption_of_a_small_sphere_in_water_um2_per_um3": {"400 to 700 nm": 14, "700 to 1350 nm": 6.5}, "mean_interband_ε2_from_800_to_2500_nm": 16}, "structure": {"cell": {"a": 4.1, "c": 16.1}, "sites": [["Y", "2a", 0, 0, 0], ["Y", "2b", 0, 0, 0.25], ["Zn", "4f", "1/3", "2/3", 0.1327], ["Si", "4f", "1/3", "2/3", 0.6206]], "relaxed_in": "r²SCAN", "starting_structure": "a guess, made by putting other elements into another crystal's structure, and relaxing or resizing it with learned potentials"}, "ground_state": {"method": "r²SCAN", "program": "dft", "energy_above_hull_meV_per_atom": 0, "magnetic_order": "none"}, "notes_on_the_results": {"notes": ["The free electrons' plasma energy is 3.71 eV (4.2 across c and 2.6 along c). The plasmon is given for light polarised across c, where the crystal conducts best. That polarisation's ε₁ first rises through zero at 0.97 eV, but with an ε₂ of 10 that is too damped to count as a plasmon. The lowest zero that is sharp, or has little loss, is the plasmon at 14.90 eV.", "Up to 8 eV, the mean ε₂ of the transitions between bands has local peaks of 43 at 0.4 eV, 20 at 1.9 eV and 16 at 4.0 eV. For light polarised across c, the ε₂ of the transitions between bands is already over 1 at 0.3 eV, the lowest energy that is looked at, so no onset is given. A clear window, in which it stays under 1 just above the plasmon, is looked for only where the plasmon lies under 5 eV.", "At 633 nm, depending on the polarisation, it reflects 53% across c and 44% along c, a contrast of 9 points.", "Between 0.5 and 5 eV, a small sphere of it in water absorbs with its most prominent peak at 1.04 eV, where its cross-section for each volume is 8.1 μm² per μm³ and ε is 2.2 + 9.6i for the polarisation that absorbs most. By 5 eV that cross-section has risen further, to 51. The sphere's plasmon needs ε₁ near −3.5 and a small ε₂.", "From 4.03 eV to 4.47 eV, ε₁ is negative for one polarisation and positive for another, and that is the widest of several such stretches. But to count as hyperbolic it has to be larger in size than ε₂ in both, and no such range is 0.05 eV wide. Within that stretch it comes nearest at 4.36 eV, where ε is −2.6 + 14i across c and 0.99 + 9.7i along c."]}, "run_times": {"this_property": ["r²SCAN single point with independent-particle optics (12 atoms, 363 k-points, 144 bands, k·p interpolation between the k-points): 83 s on 4 vCPUs (AMD EPYC)."]}}